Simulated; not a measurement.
{"formula": "Hf2TiNi3PdAs4", "space_group": "Pm", "property": "orbital make-up of the electronic states", "method": {"name": "r²SCAN, with Löwdin's projections of the states", "program": "our DFT code", "known_error": "In our tests on 61 crystals, our DFT code and VASP agreed within 0.05 eV on a centre and 1 point on a share nine times in ten, but another choice of orbitals often changes a share by 10 to 60% of itself, and typically moves a centre by 0.1 eV, or by 0.3 for an early metal's d and 0.7 for a metal's p."}, "notes": ["Our DFT code projects the states on free atoms' orbitals, made orthogonal by Löwdin's method, and our own script averages over energy, so counts and shares are approximate.", "A shell's centre is the mean energy of the middle 80% of its filled states, over all its element's atoms, and its marks are the means around their 10% and 90% points. Its count includes its share of the bonds, so a formally empty shell has one too.", "Energies are from the Fermi level, and states are counted down to −12 eV, or −17 for Hf 5d, Ti 3d, As 4s and As 4p. A shell may have gaps between its marks, so its centre is a mean and needn't be a level. Weight in a distant band can pull a mark far out, and the centre too.", "Densities of states are of both spins, and are converged to about 5%, except beside narrow peaks and in dips. Those at the Fermi level are averaged over about 0.1 eV, so beside a steep edge they take in its tail.", "The rest of the states lies in shells that aren't named, such as most elements' outer s, or in no orbital, as between the atoms. Most metals' empty p shells aren't projected on, so their neighbours' counts and shares take in part of that weight.", "These states are calculated without spin–orbit coupling, which would split Hf 5d."], "values": {"filled_shells": {"Hf 5d": {"electrons_per_atom": 3.2, "centre_eV": -3.41, "lower_mark_eV": null, "upper_mark_eV": -0.9}, "Ti 3d": {"electrons_per_atom": 2.9, "centre_eV": -2.41, "lower_mark_eV": -6.3, "upper_mark_eV": -0.7}, "Ni 3d": {"electrons_per_atom": 8.9, "centre_eV": -2.32, "lower_mark_eV": -4.2, "upper_mark_eV": -1.1}, "Pd 4d": {"electrons_per_atom": 9.2, "centre_eV": -3.94, "lower_mark_eV": -5.8, "upper_mark_eV": -1.9}, "As 4s": {"electrons_per_atom": 1.5, "centre_eV": -12.41, "lower_mark_eV": -13.3, "upper_mark_eV": -8.5}, "As 4p": {"electrons_per_atom": 3.8, "centre_eV": -4.54, "lower_mark_eV": -6.7, "upper_mark_eV": -1.5}}, "states_at_the_fermi_level_per_eV_per_atom": 0.17, "mean_states_per_eV_per_atom_in_ranges_from_the_fermi_level": {"−1.5 to 0 eV": 0.59, "−0.3 to 0 eV": 0.14, "0 to 0.3 eV": 0.53, "0 to 1.5 eV": 0.6}, "shares_at_the_fermi_level_percent": {"Ni 3d": 29, "Ti 3d": 26, "Hf 5d": 21, "As 4p": 14, "Pd 4d": 4, "As 4s": 1, "the rest": 4}, "states_at_the_fermi_level_per_eV_per_atom_of_its_element": {"Hf 5d": 0.2, "Ti 3d": 0.48, "Ni 3d": 0.17, "Pd 4d": 0.071, "As 4s": 0.006, "As 4p": 0.064}}, "structure": {"cell": {"a": 6.445, "b": 3.776, "c": 7.254, "beta": 89.88}, "sites": [["Hf", "1a", 0, 0, 0], ["Hf", "1b", 0.4521, 0.5, 0.5034], ["Ti", "1a", 0.5168, 0, 0.1222], ["Ni", "1a", 0.6029, 0, 0.7555], ["Ni", "1b", 0.3589, 0.5, 0.8717], ["Ni", "1b", 0.8184, 0.5, 0.2503], ["Pd", "1a", 0.121, 0, 0.3806], ["As", "1a", 0.2258, 0, 0.7066], ["As", "1a", 0.7349, 0, 0.4364], ["As", "1b", 0.2354, 0.5, 0.1752], ["As", "1b", 0.7235, 0.5, 0.9215]], "relaxed_in": "r²SCAN", "starting_structure": "a calculated one from the Open Quantum Materials Database"}, "ground_state": {"method": "r²SCAN", "program": "our DFT code", "energy_above_hull_meV_per_atom": 24, "magnetic_order": "none"}, "notes_on_the_results": {"notes": ["Part of Hf 5d lies far down, among the s bands, which pull its lower mark down to −9.0 eV, so that isn't given as a value.", "Within 1.5 eV of the Fermi level the density of states, per eV and atom and averaged over about 0.1 eV, is highest (1.13) at −0.80 eV. Within 1.5 eV of the Fermi level it is lowest (0.13) at −0.10 eV."]}, "run_times": {"this_property": ["Our DFT code, r²SCAN single point with density of states (11 atoms, 300 k-points, 1,530-point k-mesh for the density of states): 68 s on 16 vCPUs (AMD EPYC)."]}}